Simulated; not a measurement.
{"formula": "NaAl(CO3)(OH)2", "space_group": "Imma", "property": "Seebeck coefficient against doping and temperature", "of": {"carriers": "holes"}, "method": {"name": "Boltzmann equation at a constant relaxation time, on HSE06's bands with spin–orbit coupling, as our own script fitted them to its levels and r²SCAN's", "program": "The DFT code and BoltzTraP2 26.3.1", "known_error": "In our only tests with gaps over 1 eV in r²SCAN, on three oxides and TiCoSb, whose gaps reach 2.2 eV, it fell short of all 14 measured coefficients, typically by a third."}, "notes": ["BoltzTraP2 interpolated the bands from 84 k-points that symmetry leaves distinct, and misses further points near the edges by about 2 meV.", "Each mass is that of one parabolic band with as many holes and the same conductivity or Seebeck coefficient.", "The values without an axis are for grains of all orientations side by side.", "While one sign of carrier conducts, the coefficient depends on how the relaxation time changes with energy, and not on its length. The second set of values has scattering in proportion to the density of states, which in doped crystals missed measurements by more, nearly always falling short, and sometimes had the wrong sign.", "Doping only moves the Fermi level in the static crystal's bands, which is crude at 10²¹ per cm³. Phonon drag and polarons are left out, and whether the crystal can be so doped or so heated isn't calculated.", "The remaining notes are on the crystal's structure and ground state.", "The gap in r²SCAN is typically 20 to 30% too narrow, by our tests."], "caution": "Some of these results are doubtful; see the notes after them.", "structure": {"cell": {"a": 5.577, "b": 6.731, "c": 10.38}, "sites": [["Na", "4a", 0, 0, 0], ["Al", "4c", 0.25, 0.25, 0.25], ["H", "8h", 0, 0.0502, 0.72], ["C", "4e", 0, 0.25, 0.4983], ["O", "4e", 0, 0.25, 0.6192], ["O", "8h", 0, 0.0677, 0.2246], ["O", "8i", 0.2018, 0.25, 0.4352]], "relaxed_in": "r²SCAN", "starting_structure": "a calculated one from the Materials Project"}, "values": {"net_doping_per_cm3": [1e+18, 1e+19, 1e+20, 1e+21], "seebeck_coefficient_microvolt_per_K": {"300 K": [761, 563, 365, 170], "600 K": [812, 614, 415, 216], "900 K": [832, 634, 436, 235]}, "seebeck_coefficient_with_scattering_by_density_of_states_microvolt_per_K": {"300 K": [721, 522, 326, 143], "600 K": [786, 587, 389, 191], "900 K": [815, 617, 418, 219]}, "seebeck_coefficient_by_axis_microvolt_per_K": {"a": {"300 K": [756, 558, 360, 164], "600 K": [798, 600, 401, 200], "900 K": [818, 620, 421, 220]}, "b": {"300 K": [740, 542, 344, 150], "600 K": [799, 601, 402, 204], "900 K": [829, 630, 432, 233]}, "c": {"300 K": [770, 572, 374, 180], "600 K": [823, 624, 426, 226], "900 K": [841, 642, 444, 243]}}, "conductivity_over_relaxation_time_1e18_per_ohm_m_s": {"300 K": [0.0038, 0.038, 0.38, 3.6], "600 K": [0.0027, 0.027, 0.27, 2.5], "900 K": [0.002, 0.02, 0.19, 1.8]}, "conductivity_over_relaxation_time_by_axis_1e18_per_ohm_m_s": {"a": {"300 K": [0.0041, 0.041, 0.4, 3.7], "600 K": [0.0027, 0.027, 0.26, 2.4], "900 K": [0.0018, 0.018, 0.18, 1.6]}, "b": {"300 K": [0.0016, 0.016, 0.16, 1.4], "600 K": [0.00098, 0.0098, 0.097, 0.88], "900 K": [0.00068, 0.0068, 0.067, 0.63]}, "c": {"300 K": [0.0059, 0.059, 0.58, 5.6], "600 K": [0.0045, 0.045, 0.45, 4.2], "900 K": [0.0034, 0.034, 0.34, 3.2]}}, "fermi_level_below_the_valence_band_top_eV": {"300 K": [-0.17, -0.11, -0.05, 0.02], "600 K": [-0.4, -0.28, -0.16, -0.03], "900 K": [-0.64, -0.46, -0.28, -0.09]}, "conductivity_mass_in_electron_masses": {"300 K": [7.3, 7.3, 7.4, 7.9], "600 K": [10, 10, 10, 11], "900 K": [14, 14, 15, 15]}, "seebeck_mass_in_electron_masses": {"300 K": [7.9, 7.9, 7.9, 7.4], "600 K": [5.9, 5.9, 5.8, 5.5], "900 K": [4.6, 4.6, 4.6, 4.3]}, "highest_power_factor_over_relaxation_time_1e10_W_per_m_K2_s": {"300 K": 10, "600 K": 12, "900 K": 10}, "doping_at_that_power_factor_per_cm3": {"300 K": 9e+20, "600 K": 1e+21, "900 K": 1e+21}, "seebeck_coefficient_at_that_power_factor_microvolt_per_K": {"300 K": 177, "600 K": 216, "900 K": 235}, "gap_of_these_bands_eV": 7.06}, "ground_state": {"method": "r²SCAN", "program": "dft", "energy_above_hull_meV_per_atom": 0, "magnetic_order": "none"}, "notes_on_the_results": {"notes": ["The holes are so heavy that they may hop rather than move in bands, which the calculation assumes.", "The bands are r²SCAN's, corrected by a fit to HSE06's own levels at 39 k-points. Near the edges the fit misses a point that is left out of it by about 3 meV, on average.", "The bands have a gap of 7.06 eV, against a gap of 5.82 eV in r²SCAN with spin–orbit coupling.", "Within 0.3 eV of their top, the valence bands have maxima at the zone-boundary point k = (0, 0, 1) (one valley) and at the zone-boundary point k = (0, 0, 1) (one valley, 0.12 eV lower). Here k is in the reciprocal axes of the conventional cell. Valleys with a barrier of under 15 meV between them count as one.", "The highest power factor is sought among the dopings of 10¹⁷ to 10²¹ per cm³ that give the coefficient the carriers' own sign, and leave the Fermi level within 0.5 eV of the gap. At 600 and 900 K it is still rising at one of those limits.", "The remaining notes are on the crystal's structure and ground state.", "The crystal's relaxation began in space group Ima2 with 20 atoms in the primitive cell, and ended within 0.03 Å of the higher symmetry of space group Imma."]}, "run_times": {"this_property": ["r²SCAN+SOC single point with band energies, 5 runs (20 atoms, 48 k-points): from 11 s (bands at 4 k-points) to 40 s (bands at 63 k-points) on 16 vCPUs (Intel Xeon), summing to 1.7 min.", "Gaussian-process model of a hybrid's correction to the bands, 3 runs: 1 s each on 4 vCPUs (AMD EPYC), summing to 3 s.", "HSE06+SOC single point with band energies, 2 runs (20 atoms, 3×3×3 k-mesh, light settings): 43 s (bands at 13 k-points) and 2.7 min (bands at 18 k-points) on 16 vCPUs.", "BoltzTraP2, band interpolation and Boltzmann transport (20 atoms, 9 bands, 84 irreducible k-points): 5 s on 4 vCPUs (AMD EPYC).", "BoltzTraP2, band interpolation and search for valleys (20 atoms, 9 bands, 84 irreducible k-points): 2 s on 4 vCPUs (AMD EPYC).", "Together these used 83 vCPU-minutes."]}}